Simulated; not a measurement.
{"formula": "MnV2O4", "space_group": "F-43m", "property": "relaxed structure and ground state", "method": {"name": "LDA", "program": "dft", "in_general": "The crystal is relaxed with density functional theory in a plane-wave PAW code, using LDA, the local density approximation, with spin. DFT starts from a learned potential's guess (PET-MAD or PET-OMat) where that lies near the starting structure, and from the starting structure too where the guess goes far. A few collinear magnetic orders are tried wherever a moment survives, and the relaxation keeps the starting symmetry unless such an order lowers it. All this is at 0 K, for perfectly ordered crystals, without zero-point energy, spin–orbit coupling, a Hubbard U or long-range dispersion forces.", "caveats": ["The ground state's runs didn't search the filling of the open d or f shell, so a state of lower energy, perhaps with a gap, may have been missed.", "Its PAW files were made for PBE, and in tests two programs' LDA formation energies typically differed by 0.01 eV per atom, and by 0.02 in oxides."]}, "values": {"volume_Å3_per_atom": 9.74, "density_g_per_cm3": 5.38, "formation_energy_eV_per_atom": -2.239, "band_gap_eV": 0.0, "magnetic_order": "ferrimagnetic", "net_spin_moment_μB_per_formula_unit": 3.0, "largest_atomic_spin_moment_μB": 3.53}, "structure": {"cell": {"a": 8.17}, "sites": [["Mn", "4a", 0, 0, 0], ["Mn", "4c", 0.25, 0.25, 0.25], ["V", "16e", 0.617, 0.617, 0.617], ["O", "16e", 0.3798, 0.3798, 0.3798], ["O", "16e", 0.8625, 0.8625, 0.8625]], "relaxed_in": "LDA", "starting_structure": "a measured one from the Crystallography Open Database", "before_relaxation": {"space_group": "Fd-3m", "origin_choice": 2, "cell": {"a": 8.52}, "sites": [["Mn", "8a", 0.125, 0.125, 0.125], ["V", "16d", 0.5, 0.5, 0.5], ["O", "32e", 0.2633, 0.2633, 0.2633]]}}, "measured": ["Measured at an unlisted temperature, in space group Fd-3m: a = 8.520 Å (Comptes Rendus Hebdomadaires des Seances de l'Academie des Sciences 255, 2244, 1962; COD 9014940). The relaxed volume is 11.8% smaller. The relaxed crystal is less symmetric than the measured one: its atoms are displaced by up to 0.12 Å."], "notes_on_the_results": {"notes": ["Relaxed MnV₂O₄: space group F-43m, 14 atoms in the primitive cell, 9.74 Å³ per atom, 5.38 g/cm³", "The crystal began in space group Fd-3m with 14 atoms in the primitive cell, and lost some of that symmetry.", "Neighbours: Mn1 has 4 O at 1.95 Å [MnO₄ tetrahedron]. Mn2 has 4 O at 1.84 Å [MnO₄ tetrahedron]. V has 6 O (3 at 1.94 and 3 at 2.02 Å) [VO₆ octahedron, angles 80 to 94°]. O1 has 1 Mn at 1.84 Å and 3 V at 1.94 Å. O2 has 1 Mn at 1.95 Å and 3 V at 2.02 Å. The shortest V–V distance is 2.70 Å, Mn–V 3.37 Å and Mn–Mn 3.54 Å.", "Formation energy: −2.239 eV per atom, from α-Mn (space group I-43m), bcc V (space group Im-3m) and O₂ molecules.", "Magnetism: ferrimagnetic, with a net moment of 3.00 μB per formula unit (μ₀M = 0.513 T). The moments within atomic spheres, whose radii are about 0.4 of each atom's shortest bond and so grow with it, are Mn1 3.53, Mn2 2.90, V −0.43, O2 0.05 μB.", "This is the lowest state found from 17 collinear starts. On the structure to which parallel spins first relaxed, rougher runs with fewer k-points give the states these energies in meV per Mn, by the share of Mn–Mn pairs that are opposed: parallel on Mn with V opposed (0.8 μB on V), 0; parallel on Mn with V opposed (1.0 μB on V), +63; half at 3.55 Å (1.0 μB on V), +70; all at 3.55 Å (1.0 μB on V), +79. With each relaxed and with the full k-points, the best other state whose large spins aren't parallel lies 12.3 meV per Mn higher. The list leaves out further states, from +183 up.", "Parallel spins gain 111 meV per Mn on leaving the crystal's symmetry, under which the electrons share a degenerate level's orbitals equally. That comes from filling some of those orbitals rather than others, together with the distortion, and mostly from the filling if the atoms hardly move.", "Band gap (LDA): none, as the valence and conduction bands overlap, by at least 0.30 eV. The density of states at the Fermi level, averaged over about 0.1 eV, is 0.29 per eV per atom. Its spin polarisation is 82%, in favour of the majority spin. It is a half-metal: the minority spin has a gap of 0.53 eV, with the Fermi level 0.14 eV above the gap's lower edge. But the average reaches an edge of that gap, so the polarisation isn't a half-metal's 100% in the other spin, and the crystal may only be near one."]}, "run_times": {"this_calculation": ["LDA single point, 25 runs (spin-polarised): from 4 s (14 atoms, 4×4×4 k-mesh) to 25 s (28 atoms, 64 k-points, light settings) on 4 vCPUs, summing to 4.5 min.", "LDA single point, 2 runs (spin-polarised): 5 s (14 atoms, 9×9×9 k-mesh) and 12 s (28 atoms, 64 k-points, light settings) on 16 vCPUs.", "LDA relaxation (14 atoms, 7×7×7 k-mesh, spin-polarised, 7 steps): 20 s on 16 vCPUs (AMD EPYC).", "LDA single point, 3 runs (14 atoms, 5×5×5 k-mesh, spin-polarised, light settings): 16 s to 1.9 min each on 4 vCPUs, summing to 3.2 min.", "LDA relaxation, 6 runs (14 atoms, spin-polarised): from 6 s (9×9×9 k-mesh, 2 steps) to 28 s (7×7×7 k-mesh, 10 steps) on 16 vCPUs (AMD EPYC), summing to 84 s.", "LDA single point with band energies, 2 runs (14 atoms, 9×9×9 k-mesh, spin-polarised): 10 s (bands at 72 k-points) and 23 s (bands at 200 k-points) on 16 vCPUs.", "LDA single point with band energies, 2 runs (14 atoms, 9×9×9 k-mesh, spin-polarised): 13 s (bands at 12 k-points) and 14 s (bands at 20 k-points) on 4 vCPUs (AMD EPYC).", "Together these used 74 vCPU-minutes."]}}